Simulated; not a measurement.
{"formula": "VGe2", "space_group": "P6_222", "property": "barrier to an atom's migration", "of": {"atom": "Ge", "mechanism": "vacancy", "path": "the easiest"}, "method": {"name": "r²SCAN in a supercell, on paths from nudged elastic bands in the learned potential PET-OMat", "program": "The DFT code, with UPET 0.3.1 and ASE 3.30 for the paths", "known_error": "For vacancies in eight pure metals in our tests, plain r²SCAN missed measured barriers by 0.12 eV on average."}, "notes": ["The barrier is the least energy, above the lowest form of one isolated vacancy, at which the hops that were found join into an endless path. The energy to make the vacancy, its binding to other defects, and zero-point motion are left out.", "The supercell has 72 atoms and repeats every 9.6 Å, with the crystal's lattice held. The vacancy is neutral, since the crystal is a metal.", "The potential's own figures and the size corrections come from structures that the learned potential PET-OMat relaxed and DFT didn't. The potential was trained on PBE.", "Only hops between Ge's own sites were tried, though in an alloy a path through another element's may be lower.", "Each energy has its own size correction, for the strain between the defect and its periodic copies, which the potential finds in a cell of 216 atoms.", "The search follows a limited number of forms and hops, and can miss a lower path.", "Fixed settings of the search for hops, unless a run says otherwise: BFGS relaxes the defect's forms to 0.015 eV/Å or for 150 steps, whichever comes first. Each hop is first relaxed halfway along, in up to 5 of the roomiest ways past the atoms in between. Only hops that may bear on a barrier, and a few more, get a band, by one of those ways. Another way gets one only if its middle lies below that band's top, so a lower way can be missed. A band starts with 5 to 9 images between its ends, and has springs of 1 eV/Å² and the improved tangent. FIRE moves it to 0.3 eV/Å or for 25 steps, and then, with its top image climbing and looser limits for the others, to 0.04 eV/Å or for 80 steps. A band that passes a resting place is split there. A top image that hasn't settled is then moved on its own, by BFGS. A hop is given up if its ends relax to other places, if over 0.12 eV/Å is left on its top image, or if an atom jumps over 2.2 Å between images. In a larger cell BFGS relaxes each form and saddle to 0.01 eV/Å or for 110 steps, with a saddle kept from moving along its unstable mode, or along its band if none is found. It counts as lost there if its fastest atom's distance to one of its 4 nearest neighbours changes by over 0.3 Å. Any band still running 120 minutes into the search is stopped, and so is any relaxation at 180 minutes.", "Fixed settings of the denser bands in PET-OMat: up to 12 hops that still have no saddle, and may decide the easiest path or the barrier that was asked for, get such bands from two starts, and keep the lower. Those have 7 to 35 images between their ends, whatever number the run has set, and springs of 5 eV/Å². FIRE moves them whole for up to 250 steps, and only then do their top images climb, by BFGS. They are given up 220 minutes into the search, and in this potential the search's other two limits on time are 180 minutes longer than usual.", "Fixed settings of DFT's correction of a hop: it takes up to 10 quasi-Newton steps, which start from the potential's force constants and move no atom over 0.2 Å. They end once the next is predicted to change the energy by under 0.02 eV, or 0.06 after the last that is allowed, and that change is added. A saddle whose first forces reach 0.15 eV/Å (rms) is also tested by a step off it, if any step is left."], "caution": "Some of these results are doubtful; see the notes after them.", "structure": {"cell": {"a": 4.775, "c": 6.582}, "sites": [["V", "3c", 0.5, 0, 0], ["Ge", "6i", 0.1662, 0.3324, 0]], "relaxed_in": "r²SCAN", "starting_structure": "a calculated one from the Materials Project"}, "values": {"barrier_eV": 0.27, "path_crosses_the_crystal": "along a, or along a like direction in a separate row", "hops_calculated_in_DFT": [{"between": "two Ge sites", "length_Å": 2.76, "direction": "along ⟨1 −1 0⟩", "saddle_above_the_lowest_form_eV": 0.27}], "neighbours_of_the_moving_atom": {"at_the_limiting_saddle": "3 V at 2.45 to 2.50 Å and 2 Ge at 2.51 Å", "nearest_other_atom_there": "V at 3.19 Å", "nearest_V_there_had_they_not_moved": "2.30 to 2.39 Å", "nearest_V_when_it_is_on_its_lattice_site": "5 at 2.59 to 2.76 Å"}, "size_correction_in_the_barrier_eV": -0.01, "by_the_learned_potential_alone": {"barrier_eV": 0.22, "energies_along_the_limiting_hop_without_size_correction_eV": [0.0, 0.09, 0.21, 0.23, 0.21, 0.09, 0.0], "limiting_hop_bows_by_Å": 0.0}}, "ground_state": {"method": "r²SCAN", "program": "dft", "energy_above_hull_meV_per_atom": 95, "magnetic_order": "ferromagnetic"}, "notes_on_the_results": {"notes": ["The supercell's net moment is 3.1 μB with the vacancy at rest, and 4.6 at the saddle. Each was started from one pattern of spins, and other states of the spins or orbitals, which weren't searched, could shift the barrier.", "On the potential's vacancy and saddle, r²SCAN found forces of 0.08 eV/Å (rms). Relaxing them in r²SCAN moved atoms by up to 0.05 Å. That took 1 step for the vacancy and 1 step for the saddle.", "Of 5 candidate hops, the potential has a finished band for 3. With no correction for the cell's size, it has the limiting hop's top at 0.23 eV. The lowest hops that this calculation left to the potential are one of 2.59 Å along ⟨1 −1 2⟩, with its top at 0.44 eV; one of 2.75 Å along ⟨1 −1 0⟩, at 0.54 eV. Those with no finished band include one of 3.24 Å in the bc plane, whose roughly relaxed middle lies at 1.72 eV.", "Joining hops into one network in all three directions takes 0.41 eV, by a calculation that rests partly on structures which only the potential relaxed.", "To the potential this lattice is squeezed, with a mean pressure of 3.7 GPa, which can shift its own values. PET-OMat takes no spins as input, and learned mostly from parallel ones.", "In the supercell the potential has 0.23 eV for the saddle that limits its own easiest path, and on the same structures, with no atom moved, a second potential, MACE-MPA-0, has 0.39 eV.", "The remaining notes are on the crystal's structure and ground state.", "Learned potentials relaxed some other structures of this formula and put them higher, and DFT didn't calculate them, so one may still be lower.", "DFT often gives a metal weak moments that the real one lacks, so this one's may not be real."]}, "run_times": {"this_property": ["The learned potential PET-OMat, relaxations and nudged elastic bands for a vacancy's hops, then single points of the smaller cell in MACE-MPA-0 (71 atoms, at least 3 paths, minima and saddles relaxed again with 215 atoms): 80 s on 16 vCPUs (AMD EPYC).", "The learned potential PET-OMat, finite-difference Hessian to precondition DFT's steps, 2 runs (71 atoms): 57 to 61 s each on 4 vCPUs (AMD EPYC).", "r²SCAN single point, 4 runs (71 atoms, 100 k-points, spin-polarised): 16 to 42 min each on 16 vCPUs (Intel Xeon), summing to 1.9 h.", "Together these used 31 vCPU-hours."]}}